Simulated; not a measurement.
{"formula": "Yb(SeO3)Cl", "space_group": "Pnma", "property": "electric field gradients and quadrupole couplings", "method": {"name": "r²SCAN", "program": "dft", "known_error": "In our tests on 74 crystals, none a known magnet or with a U, 83 quadrupole couplings lay typically 10% from the measured ones, but small ones can be far off, and in four salts with nearly degenerate d orbitals Fe's Mössbauer splittings were mostly 1.6 to 3 times too large."}, "notes": ["The gradients are for atoms at rest. Vzz is the tensor's principal value of largest size. A coupling is the size of eQVzz/h, for the isotope's tabulated quadrupole moment Q (Stone, IAEA, INDC(NDS)-0833, 2021). A site's number counts its element's sites in the structure's order.", "Spin–orbit coupling is left out, which can move the gradients at and beside Yb. In our tests it moved some heavy elements' by next to nothing, and Bi's in Bi₂Se₃ by over half.", "The gradients are those of the magnetic state, whose order, uneven filling of the orbitals or slight distortion can give a site a gradient or an asymmetry that the structure's symmetry forbids. Where it makes a site's atoms differ, the largest is given. An NQR line leaves out the hyperfine field of that order, which would split it.", "The remaining notes are on the crystal's structure and ground state.", "r²SCAN binds trivalent Yb too weakly, by about 0.6 eV for each Yb atom beyond its usual error, and divalent YbCl₂ by 0.4, in our tests against measurement. It also puts Yb's filled 4f levels too high, which narrows the gap of a compound of divalent Yb or closes it.", "Beside the open 4f shell of trivalent Ce, Eu or Yb, the gap in r²SCAN usually opens at the 4f levels, and was 4 to 8 times too narrow in our tests on five oxides.", "r²SCAN can choose the wrong magnetic order, or give one to a crystal that really has none."], "caution": "The crystal's structure or ground state is in some doubt; see the notes after the results.", "structure": {"cell": {"a": 7.223, "b": 6.862, "c": 8.682}, "sites": [["Yb", "4c", 0.1023, 0.25, 0.0402], ["Se", "4c", 0.2118, 0.25, 0.6355], ["Cl", "4c", 0.4359, 0.25, 0.1849], ["O", "4c", 0.2537, 0.25, 0.8251], ["O", "8d", 0.1386, 0.5723, 0.0707]], "relaxed_in": "r²SCAN", "starting_structure": "a calculated one from the Materials Project"}, "values": {"sites": {"Yb": {"Vzz_1e21_V_per_m2": null}, "Se": {"Vzz_1e21_V_per_m2": -35.7, "asymmetry": 0.16}, "Cl": {"Vzz_1e21_V_per_m2": 6.14, "asymmetry": 0.27, "Vzz_axis": "at 16° to its shortest bond (to Yb)", "isotope": "35Cl", "quadrupole_coupling_size_MHz": 12.1, "highest_NQR_line_MHz": 6.14}, "O1": {"Vzz_1e21_V_per_m2": 13.1, "asymmetry": 0.1, "isotope": "17O", "quadrupole_coupling_size_MHz": 8.11, "highest_NQR_line_MHz": 2.43}, "O2": {"Vzz_1e21_V_per_m2": 13.4, "asymmetry": 0.14, "isotope": "17O", "quadrupole_coupling_size_MHz": 8.28, "highest_NQR_line_MHz": 2.48}}}, "ground_state": {"method": "r²SCAN", "program": "dft", "energy_above_hull_meV_per_atom": 0, "magnetic_order": "antiferromagnetic", "kind_of_order_is_decided_in_this_method": false}, "notes_on_the_results": {"notes": ["In 10²¹ V/m², Vzz comes out as −11.4 (asymmetry 0.20) at Yb. That isn't given as a value, since the f shell may be partly filled, and this calculation can't be relied on for which of its orbitals are filled.", "By Löwdin's projections, Cl's p orbital along the axis of Vzz holds 1.78 electrons, and the two across it 1.86 each on average. These counts move charge from anions to cations, so they compare only between sites with like neighbours, and to about 0.03 electron. In our tests an imbalance of under 0.2 electron followed the gradient poorly.", "The remaining notes are on the crystal's structure and ground state.", "The crystal's relaxation moved far from the starting structure.", "The magnetic order is undecided, since the states that were compared may fill their orbitals differently.", "In its magnetic order, a distortion strains the crystal by up to 0.7% and shifts atoms by up to 0.04 Å, which is averaged out in the structure that is given."]}, "run_times": {"this_property": ["r²SCAN single point with electric field gradients (48 atoms, 64 k-points, spin-polarised): 20 min on 32 vCPUs (Intel Xeon).", "r²SCAN single point (48 atoms, 64 k-points, spin-polarised): 22 min on 32 vCPUs (Intel Xeon).", "Together these used 23 vCPU-hours."]}}